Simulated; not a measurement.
{"formula": "Li4UO5", "space_group": "I4/m", "property": "point defect", "of": {"defect": "S on O's site", "site": ["O", "8h", 0.0868, 0.7112, 0]}, "method": {"name": "HSE06 supercell at one k-point, with the atoms held where r²SCAN left them after a search in PBEsol, and corrected for its size", "program": "VASP 6.6.1, with our DFT code for the band gap and the permittivities, and pydefect 0.10.1 for the correction"}, "notes": ["An electron that might trap itself beside it wasn't sought. Only the nearest neighbours are listed, so longer bonds may be left out.", "The remaining notes are on the crystal's structure and ground state.", "Where empty 5f levels set the gap, that in r²SCAN can be far narrower than a hybrid functional's, and we haven't tested it against measurement.", "With spin–orbit coupling a gap in r²SCAN is usually too narrow, so it needn't be nearer the real one than the gap without."], "caution": "Some of these results are doubtful; see the notes after them.", "structure": {"cell": {"a": 6.689, "c": 4.44}, "sites": [["Li", "8h", 0.1854, 0.4191, 0], ["U", "2a", 0, 0, 0], ["O", "2b", 0, 0, 0.5], ["O", "8h", 0.0868, 0.7112, 0]], "relaxed_in": "r²SCAN", "starting_structure": "a calculated one from the Materials Project"}, "values": {"host_band_gap_eV": 4.03, "stable_charges": [3, 2, 0], "further_charges_may_be_stable": true, "transition_levels": [{"charges": "+3/+2", "above_valence_band_eV": 0.15, "below_conduction_band_eV": 3.88}, {"charges": "+2/0", "above_valence_band_eV": 0.96, "below_conduction_band_eV": 3.08}]}, "ground_state": {"method": "r²SCAN", "program": "our DFT code", "energy_above_hull_meV_per_atom": 0, "magnetic_order": "none"}, "notes_on_the_results": {"notes": ["Charges from +4 to −2 were calculated, in a supercell of 80 atoms whose images lie 9.5 Å apart. There, at one mean-value k-point, away from Γ, VASP relaxed 25 defect structures with PBEsol, and then, with r²SCAN, the best at each charge that the defect held. A relaxation stops, often at its first step in the second functional, once it is predicted to gain under 4 meV more in the first or 8 meV in the second, and that gain is counted. One that runs out of steps may have up to 50 meV left. The size correction (after Kumagai and Oba) uses a static permittivity of 13 to 22 by axis. Of two sites it is on the one that is lowest at a charge of 0, by 0.57 eV in PBEsol. Its other charges were started only there, and on another site its levels may differ.", "VASP then ran HSE06 on five of the defect's structures and on the perfect cell, with the atoms held. Those are the states that were stable in r²SCAN or might become so, and the hybrid hasn't tested any other charge. The valence-band top is the perfect cell's highest level, moved by r²SCAN's step from its k-point to the true top, and the gap of 4.0 eV is HSE06's by our DFT code. These values leave out spin–orbit coupling, which narrows the ground state's gap by 0.42 eV.", "As the Fermi level rises through the gap, the defect's charge goes from +3 to +2, then 0. (+3/+2) lies 0.15 eV above the valence-band top and 3.88 eV below the conduction-band bottom. (+2/0) lies 0.96 eV above the valence-band top and 3.08 eV below the conduction-band bottom. It takes more than one electron at once, but there the charge +1 lies 0.09 eV higher, so near that a negative U isn't shown. No negative state was found to be stable in the gap.", "Counting from the valence-band top, the study from r²SCAN's energies, in the same gap, has (+3/+2) at 0.34 eV; (+2/+1) at 0.71 eV; (+1/0) at 1.00 eV.", "At a charge of 0, it has 5 Li at 2.23 to 2.39 Å and 1 U at 2.44 Å, where O had 5 Li at 2.02 to 2.33 Å and 1 U at 2.02 Å, and lies 0.3 Å off the site. At a charge of +2, it has 1 O at 1.69 Å and 1 Li at 2.40 Å, where O had 5 Li at 2.02 to 2.33 Å and 1 U at 2.02 Å (of which 4 Li are now 2.36 to 2.54 Å away and 1 U is now 2.49 Å away), and lies 0.3 Å off the site, and one O atom has moved 1.0 Å towards the defect's site. At a charge of +3, with one unpaired electron and 69% of the atoms' spin on one S and one O, it has 1 O at 1.60 Å and 1 Li at 2.39 Å, where O had 5 Li at 2.02 to 2.33 Å and 1 U at 2.02 Å (of which 4 Li are now 2.38 to 2.60 Å away and 1 U is now 2.58 Å away), and lies 0.4 Å off the site, and one O atom has moved 1.1 Å towards the defect's site.", "At a charge of +3, HSE06 leaves a force of 0.9 eV/Å, net of any in the perfect cell, on an atom, so that state might gain up to some tenths of an eV by relaxing.", "Much of the conduction-band bottom lies on U, whose 5f levels r²SCAN misplaces, so the defect's levels are less sure than usual. That near the valence-band top, and at so high a charge, (+3/+2) may not lie in the gap at all, given the error of the correction for the cell's size.", "In the study in r²SCAN, the last hole at a charge of +3 is bound hardly more deeply, if at all, than one that traps itself in the perfect crystal, which gains 0.39 eV with its self-interaction avoided. So it may belong or pass to the host, and that charge may not be stable. HSE06 often makes so wide a gap too narrow, by a few tenths of an eV or, in the widest, by over 2 eV, so levels may lie further from one edge or both than is given, and one just inside the true gap may be missed.", "The remaining notes are on the crystal's structure and ground state.", "Learned potentials relaxed some other structures of this formula and put them higher, and DFT didn't calculate them, so one may still be lower."], "on_the_method": {"known_error": "This sort of defect wasn't checked systematically, but donors' levels deeper than 0.1 eV were 0.3 eV from measured ones on average, and anion vacancies' 0.5 eV."}}, "run_times": {"this_property": ["Our DFT code, r²SCAN single point (10 atoms, 96 k-points): 4 s on 4 vCPUs (AMD EPYC).", "Our DFT code, HSE06 single point with band energies (10 atoms, 5×5×5 k-mesh, bands at 5 k-points): 42 s on 16 vCPUs (AMD EPYC).", "Our DFT code, r²SCAN single point with band energies (10 atoms, 7×7×7 k-mesh, bands at 4 k-points): 9 s on 4 vCPUs (AMD EPYC).", "Our DFT code, r²SCAN DFPT Γ-point phonons, permittivity and Born charges with their ground state (10 atoms, 160 k-points, 640-point k-mesh for the field's response in a reduced basis, 1,024-point k-mesh for the sum of the electric susceptibility): 1.9 min on 16 vCPUs (AMD EPYC).", "pydefect, finite-size charge corrections, 36 runs: 2 to 7 s each on 4 vCPUs, summing to 99 s.", "Its runs, timed or not, include those on the perfect crystal, and the semilocal search for the defect's structures."]}}